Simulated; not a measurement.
{"series": "A radical breaks one of a surface atom's bonds (the etchant: OH; the surface: Si(100)-(2×1), with one H on each dimer atom; the site: 1; the atom's end groups: (OH); the atom's bonds to the solid: 3; the atom that the radical attacks: the reacting one; the kind of bond: one to the solid)", "what_changes": "the bond", "about": "These values are gathered from the members' own records, and the series may have further members that aren't given here. A pair of members is compared in the methods that have both. The methods disagree on it if two put it in opposite orders, each by more than any stated margin, and it's otherwise too close to tell if one is within that margin. Signs are counted likewise. A percentage is null where the mean size is within the margin. Agreement between methods doesn't show that they're right.", "quantities": [{"quantity": "the reaction energy, in eV", "methods_and_checks": ["Plane-wave PAW DFT on slabs in the DFT code, with no zero-point terms. A learned potential proposed the structures, r²SCAN+rVV10 converged them, and any other method is a single point on those. For five abstractions of H from silanes and germane by H or Br atoms in the gas, whose measured activation energies are 0.03 to 0.22 eV, r²SCAN+rVV10 and HSE06-D3(BJ) gave no barrier, and CCSD(T) on r²SCAN+rVV10's paths was 67% too low, so all missed our mark. The highest step of one atom's removal didn't predict the measured activation energies of eight whole etches of Si and SiO₂, and missed our mark. Three of those, all by halogens or their atoms, had a stage for which no path to a stable product was found, and the other five were off by 0.8 eV on average (about 80%). RPBE has no dispersion term, so can put a state that dispersion binds, as it does a large adsorbed molecule, far too high. The methods' agreement is therefore also counted without it."], "members": [{"member": "to *Si (a back bond)", "note": "Its own record lists a doubt. It's to the lowest product found. The first search's product gives -2.38 eV in r²SCAN+rVV10.", "r²SCAN+rVV10": -2.53, "HSE06-D3(BJ)": -2.43, "rev-vdW-DF2": -2.61, "RPBE": -2.08}, {"member": "to *SiH (a dimer bond)", "note": "Its own record lists a doubt. One of its states has partly filled levels, and so no true spin state. It ends as Si49–O82–Si52, with the radical bridging the two atoms whose bond has parted.", "r²SCAN+rVV10": -2.84, "HSE06-D3(BJ)": -2.7, "rev-vdW-DF2": -2.95, "RPBE": -2.23}], "agreement": {"margin": 0.03, "all methods but RPBE": {"on_each_member's_sign": {"agree": 2, "disagree": 0}, "on_each_pair's_order": {"agree": 1, "disagree": 0}}, "all methods": {"on_each_member's_sign": {"agree": 2, "disagree": 0}, "on_each_pair's_order": {"agree": 1, "disagree": 0}}, "HSE06-D3(BJ) against r²SCAN+rVV10": {"on_each_member's_sign": {"agree": 2, "disagree": 0}, "on_each_pair's_order": {"agree": 1, "disagree": 0}, "mean_difference": 0.12, "mean_absolute_difference_as_percent_of_the_mean_size": 4.5, "mean_absolute_difference_in_changes_between_members_as_percent_of_their_mean_size": 12.9}, "rev-vdW-DF2 against r²SCAN+rVV10": {"on_each_member's_sign": {"agree": 2, "disagree": 0}, "on_each_pair's_order": {"agree": 1, "disagree": 0}, "mean_difference": -0.095, "mean_absolute_difference_as_percent_of_the_mean_size": 3.5, "mean_absolute_difference_in_changes_between_members_as_percent_of_their_mean_size": 9.7}, "RPBE against r²SCAN+rVV10": {"on_each_member's_sign": {"agree": 2, "disagree": 0}, "on_each_pair's_order": {"agree": 1, "disagree": 0}, "mean_difference": 0.53, "mean_absolute_difference_as_percent_of_the_mean_size": 19.7, "mean_absolute_difference_in_changes_between_members_as_percent_of_their_mean_size": 51.6}}}]}